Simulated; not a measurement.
{"material": "amorphous Ta₅₁Te₄₉ oxide", "family": "optical oxide films and glasses", "design": {"base": "Ta", "second": "Te", "second_percent": 49, "third": null, "third_percent": 0, "fourth": null, "fourth_percent": 0}, "nominal_atomic_percent": {"O": 69.28, "Ta": 15.67, "Te": 15.05}, "method": "One cell of this glass, which learned potentials quenched from the melt and DFT then relaxed. One cell's values scatter about the glass's. Springs kept the hot anions from pairing. So fast a quench leaves more disorder than a real glass has, and the composition may really crystallise or unmix. VASP then calculated the cells in r²SCAN+rVV10 at one k-point, without spin. A learned potential proposes how the ions follow a strain or a field, and directions in which it slides are pinned. That can leave one cell's modulus a fifth too high. The moduli are Voigt's averages, an upper bound. Neighbours are counted within 1.32 times the cation's usual distance to its three nearest anions, and their means are over the cations. The mean bond length averages each kind of bond's median. The formation energy is from the elements' crystals and molecules, with no correction. The electrons' responses are plain r²SCAN's. The spectrum is of independent electrons on a finer mesh, with the empty bands raised by HSE06's shift. Tauc's line is fitted where α is 30,000 to 200,000 per cm, and no gap is given where it ends well below the cells' lowest transitions. The index is at 633 nm, from ε∞ in a finite field, with that spectrum's dispersion.", "check_against_measurements": {"summary": "Against measurements on dense films and bulk glasses of oxides and oxynitrides, this method's mean error, and its root-mean-square error in a change, were: density 1% low and 5% (45 cases); Young's modulus 18% low and 21% (29 cases); index 1% high and 3% (34 cases); dielectric constant κ 3% low and 37% (76 cases); Tauc gap 13% low and 23% (31 cases, and 1 with no value). Over amorphous materials of all sorts, they were 1% high and 2% for 50 bond lengths, and 1% high and 13% for 53 coordination numbers. No formation energy or thermal conductivity was compared.", "properties": {"density": {"bar": "met", "least_change_taken_as_resolved": "12%"}, "Young's modulus": {"bar": "missed, with an error in a change of 21% (23% among films), against a bar of 11% and 64% for predicting no change", "least_change_taken_as_resolved": "26%"}, "refractive index": {"bar": "missed, with an error in a change of 4.1% among films, against a bar of 3.5% and 19% for predicting no change", "least_change_taken_as_resolved": "7%"}, "dielectric constant κ": {"bar": "missed, with an error in a change of 37% (45% among films), against a bar of 15% and 90% for predicting no change", "least_change_taken_as_resolved": "57%"}, "Tauc gap": {"bar": "missed, with an error in a change of 23%, against a bar of 9% and 39% for predicting no change", "least_change_taken_as_resolved": "26%"}, "mean bond length": {"bar": "missed, with an error in a change of 2.7% among films, against a bar of 2% and 22% for predicting no change", "least_change_taken_as_resolved": "4%"}, "mean coordination number": {"bar": "missed, with an error in a change of 13% (15% among films), against a bar of 10% and 69% for predicting no change", "least_change_taken_as_resolved": "17%"}}}, "atoms_in_the_cell": {"O": 70, "Ta": 16, "Te": 15}, "density_g_per_cm3": 6.498, "youngs_modulus_gpa": 68.923, "mean_coordination": 4.903, "mean_bond_length_angstrom": 1.963, "formation_energy_ev_per_atom": -2.185, "static_dielectric_constant": 20.03, "refractive_index": 2.129, "tauc_gap_ev": 3.987, "bulk_modulus_gpa": 43.722, "shear_modulus_gpa": 27.853, "electronic_dielectric_constant": 4.311, "hse06_gap_between_levels_at_gamma_ev": 4.105, "failures": [], "structure_from_the_learned_potential": {"cubic_cell_side_angstrom": 11.48, "positions_angstrom": {"O": [[10.813, 6.915, 7.484], [10.123, 11.035, 7.52], [8.914, 1.867, 8.14], [8.241, 1.209, 3.154], [3.118, 3.504, 9.388], [2.554, 11.035, 7.627], [5.966, 8.007, 3.195], [7.135, 10.999, 8.402], [5.95, 8.303, 0.36], [9.232, 9.78, 9.667], [8.169, 6.874, 1.197], [0.497, 4.335, 2.089], [3.873, 4.124, 0.532], [0.596, 10.88, 6.163], [5.282, 4.084, 6.808], [3.811, 0.498, 3.233], [1.54, 8.425, 6.373], [10.556, 11.101, 3.732], [4.16, 8.979, 6.773], [1.153, 0.427, 0.462], [7.941, 3.402, 6.212], [8.778, 8.408, 3.186], [4.719, 5.462, 4.289], [10.716, 3.655, 4.647], [9.296, 4.873, 8.308], [11.322, 3.42, 9.433], [4.324, 2.775, 4.471], [3.746, 8.022, 4.381], [2.599, 5.732, 2.559], [1.652, 10.701, 2.605], [1.537, 6.007, 11.303], [7.997, 9.825, 0.7], [9.718, 1.327, 5.482], [1.786, 6.989, 8.644], [9.03, 6.595, 5.459], [10.299, 8.879, 5.454], [5.043, 10.151, 9.961], [7.118, 5.853, 7.407], [2.874, 2.938, 6.756], [8.163, 10.63, 5.295], [7.204, 4.26, 0.665], [8.028, 8.395, 7.557], [10.104, 5.89, 2.932], [2.237, 2.222, 2.417], [0.831, 9.751, 9.105], [2.9, 5.863, 6.292], [8.204, 0.709, 10.735], [5.493, 10.243, 5.012], [9.816, 0.743, 1.313], [5.362, 5.911, 1.735], [9.467, 3.274, 2.043], [3.59, 7.998, 1.461], [1.455, 1.363, 9.416], [0.896, 4.675, 7.497], [6.439, 1.356, 1.134], [3.638, 1.474, 0.037], [4.024, 10.584, 1.003], [9.731, 4.82, 11.303], [0.368, 1.803, 7.274], [10.749, 0.385, 9.69], [2.984, 8.404, 10.273], [2.052, 3.966, 4.545], [0.327, 6.393, 4.935], [0.097, 8.39, 3.028], [1.487, 3.144, 11.455], [1.202, 9.052, 0.511], [6.985, 10.561, 2.704], [5.09, 1.434, 9.061], [7.535, 4.88, 3.104], [8.92, 7.034, 9.52]], "Ta": [[8.931, 6.698, 7.312], [8.856, 0.21, 9.094], [7.855, 0.286, 1.18], [7.332, 8.407, 1.836], [1.216, 6.613, 6.953], [4.096, 6.84, 2.827], [2.81, 0.488, 1.499], [2.025, 4.673, 0.928], [3.864, 4.409, 5.581], [10.146, 7.517, 4.066], [4.289, 9.059, 0.014], [0.442, 4.77, 3.906], [10.14, 10.728, 5.533], [0.561, 11.377, 8.174], [1.662, 3.065, 8.12], [8.864, 4.996, 1.597]], "Te": [[2.748, 1.795, 4.212], [2.537, 9.966, 6.013], [5.192, 11.177, 8.398], [6.949, 4.007, 7.705], [0.113, 9.894, 1.84], [4.468, 2.87, 10.582], [6.826, 0.058, 4.323], [0.174, 1.812, 10.948], [1.103, 8.105, 10.205], [5.368, 8.37, 5.326], [10.63, 5.197, 9.687], [6.032, 4.182, 2.16], [7.839, 8.57, 9.502], [9.906, 2.77, 6.669], [10.11, 1.665, 2.985]]}}, "structure_relaxed_by_dft": {"cubic_cell_side_angstrom": 11.485, "positions_angstrom": {"O": [[10.821, 6.896, 7.469], [10.13, 11.045, 7.537], [8.925, 1.879, 8.127], [8.251, 1.19, 3.147], [3.13, 3.47, 9.413], [2.557, 11.036, 7.613], [5.959, 8.008, 3.207], [7.121, 11.042, 8.409], [5.958, 8.305, 0.375], [9.201, 9.784, 9.659], [8.197, 6.898, 1.185], [0.476, 4.284, 2.069], [3.848, 4.129, 0.553], [0.596, 10.859, 6.184], [5.354, 4.057, 6.731], [3.792, 0.479, 3.246], [1.56, 8.427, 6.346], [10.604, 11.117, 3.74], [4.166, 9.004, 6.756], [1.149, 0.43, 0.461], [7.999, 3.424, 6.209], [8.77, 8.399, 3.208], [4.704, 5.436, 4.237], [10.761, 3.671, 4.665], [9.296, 4.881, 8.318], [11.323, 3.418, 9.426], [4.307, 2.745, 4.465], [3.756, 8.02, 4.394], [2.525, 5.768, 2.553], [1.649, 10.67, 2.583], [1.482, 6.007, 11.284], [8.012, 9.844, 0.719], [9.727, 1.341, 5.486], [1.773, 7.017, 8.63], [9.037, 6.578, 5.456], [10.3, 8.893, 5.466], [5.039, 10.121, 9.928], [7.127, 5.846, 7.403], [2.893, 2.962, 6.769], [8.174, 10.635, 5.295], [7.201, 4.29, 0.702], [8.026, 8.405, 7.557], [10.143, 5.905, 2.916], [2.209, 2.192, 2.432], [0.857, 9.75, 9.13], [2.912, 5.848, 6.283], [8.237, 0.72, 10.754], [5.504, 10.242, 4.994], [9.832, 0.76, 1.324], [5.336, 5.927, 1.725], [9.432, 3.289, 2.08], [3.581, 8.018, 1.469], [1.451, 1.358, 9.443], [0.911, 4.681, 7.504], [6.41, 1.319, 1.116], [3.616, 1.489, 0.06], [4.037, 10.584, 0.981], [9.75, 4.818, 11.305], [0.409, 1.792, 7.277], [10.761, 0.383, 9.7], [2.962, 8.374, 10.3], [2.071, 3.968, 4.523], [0.332, 6.405, 4.942], [0.091, 8.401, 3.038], [1.471, 3.151, 11.432], [1.17, 9.034, 0.514], [6.988, 10.565, 2.727], [5.086, 1.412, 9.144], [7.547, 4.967, 3.112], [8.926, 7.056, 9.518]], "Ta": [[8.936, 6.706, 7.314], [8.864, 0.209, 9.097], [7.861, 0.294, 1.185], [7.338, 8.423, 1.854], [1.221, 6.612, 6.934], [4.063, 6.844, 2.837], [2.808, 0.465, 1.509], [1.995, 4.68, 0.914], [3.867, 4.389, 5.574], [10.154, 7.517, 4.095], [4.292, 9.05, 0.003], [0.457, 4.788, 3.881], [10.16, 10.751, 5.532], [0.565, 11.372, 8.185], [1.667, 3.063, 8.141], [8.877, 5.037, 1.585]], "Te": [[2.73, 1.777, 4.218], [2.541, 9.972, 5.999], [5.19, 11.201, 8.408], [6.971, 4.004, 7.685], [0.098, 9.881, 1.842], [4.466, 2.871, 10.628], [6.833, 0.049, 4.341], [0.181, 1.799, 10.96], [1.09, 8.102, 10.205], [5.378, 8.377, 5.328], [10.641, 5.187, 9.681], [6.05, 4.24, 2.213], [7.825, 8.564, 9.493], [9.923, 2.777, 6.672], [10.106, 1.699, 2.972]]}}, "run_times": ["melt and quench on the learned potential PET-MAD-S 1.6 (with VASP's single points, to correct its pressure), 6 runs (101 to 104 atoms): 7,932 to 11,819 s each on 4 vCPUs (AMD EPYC, Intel Xeon).", "r²SCAN+rVV10 relaxation in VASP, 6 runs (101 to 104 atoms): 480 to 1,740 s each on 16 vCPUs (AMD EPYC, Intel Xeon).", "r²SCAN response to a field in VASP, 4 runs (101 to 104 atoms): 2,056 to 3,101 s each on 16 vCPUs (AMD EPYC).", "r²SCAN+rVV10 force constants in VASP, 4 runs (101 to 104 atoms): 688 to 1,068 s each on 16 vCPUs (AMD EPYC).", "r²SCAN+rVV10 elastic constants in VASP, 6 runs (101 to 104 atoms): 789 to 1,578 s each on 16 vCPUs (AMD EPYC).", "HSE06 levels in VASP, 4 runs (101 to 104 atoms): 231 to 328 s each on 16 vCPUs (AMD EPYC, Intel Xeon).", "r²SCAN optical spectrum in VASP, 4 runs (101 to 104 atoms): 528 to 1,117 s each on 16 vCPUs (AMD EPYC, Intel Xeon)."]}